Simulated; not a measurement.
{"formula": "CaZn2Ga2", "space_group": "I4/mmm", "property": "electric field gradients and quadrupole couplings", "method": {"name": "r²SCAN", "program": "dft", "known_error": "In our tests on 74 crystals, 83 quadrupole couplings of various elements lay typically 10% from the measured ones, and within 25% four times in five, though small ones can be far off."}, "notes": ["The gradients are for atoms at rest. Vzz is the tensor's principal value of largest size. A coupling is the size of eQVzz/h, for the isotope's tabulated quadrupole moment Q (Stone, IAEA, INDC(NDS)-0833, 2021)."], "caution": "Some of these results are doubtful; see the notes after them.", "values": {"sites": {"Ca": {"Vzz_1e21_V_per_m2": 1.09, "asymmetry": 0.0, "isotope": "43Ca", "quadrupole_coupling_size_MHz": 1.08, "highest_NQR_line_MHz": 0.231}, "Zn": {"Vzz_1e21_V_per_m2": -1.71, "asymmetry": 0.0, "isotope": "67Zn", "quadrupole_coupling_size_MHz": 5.05, "highest_NQR_line_MHz": 1.51}, "Ga": {"Vzz_1e21_V_per_m2": -0.21, "asymmetry": 0.0, "Vzz_axis": "along c (towards a neighbouring Ga)", "isotope": "69Ga", "quadrupole_coupling_size_MHz": 0.856, "highest_NQR_line_MHz": 0.428}}}, "structure": {"cell": {"a": 4.188, "c": 10.725}, "sites": [["Ca", "2a", 0, 0, 0], ["Zn", "4d", 0, 0.5, 0.25], ["Ga", "4e", 0, 0, 0.3845]], "relaxed_in": "r²SCAN", "starting_structure": "a calculated one from the Alexandria database"}, "ground_state": {"method": "r²SCAN", "program": "dft", "energy_above_hull_meV_per_atom": 0, "magnetic_order": "none"}, "notes_on_the_results": {"notes": ["At Ga, a coarser mesh of k-points changes the gradient by 14%.", "By Löwdin's projections, Ga's p orbital along the axis of Vzz holds 0.94 electrons, and the two across it 1.04 each on average. These counts move charge from anions to cations, so they compare only between sites with like neighbours, and to about 0.03 electron. In our tests an imbalance of under 0.2 electron followed the gradient poorly.", "At Ca and Zn, a coarser mesh of k-points may change the gradient by up to a quarter, or by 0.04 × 10²¹ V/m² where it is small."]}, "run_times": {"this_property": ["r²SCAN single point with electric field gradients, 2 runs (5 atoms): 13 s (1,944 k-points) and 26 s (4,608 k-points) on 4 vCPUs (AMD EPYC).", "r²SCAN single point (5 atoms, 972 k-points): 10 s on 4 vCPUs (AMD EPYC).", "Together these used 3.3 vCPU-minutes."]}}